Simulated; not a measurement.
{"formula": "Gd2Si2O7", "space_group": "C2/m", "property": "relaxed structure and formation energy", "method": {"name": "r²SCAN", "program": "dft", "known_error": "On oxides and halides in our tests, it missed measured formation enthalpies by 0.07 eV per atom and volumes by 1% on average. Its competing phases and elements may have used one too. Put on one zero, their energies agreed within 0.13 meV per atom in nine of ten, but about one magnetic run in fifty ended in another state."}, "notes": ["A learned potential took the relaxation's first steps, and DFT finished it. No distortion of lower symmetry was looked for, except any that an order of spins or orbitals brings, so the crystal may be unstable against one.", "The hull is built from a list of measured and predicted phases of these elements, in the same method. Most of those were relaxed by a learned potential and then loosely by DFT, which in a few left the potential's cell as it was.", "A label such as O1 counts that element's sites, in the structure's order.", "The formation energy is relative to ferromagnetic hcp Gd, diamond Si and O₂ molecules.", "The gap in r²SCAN is typically 20 to 30% too narrow, by our tests.", "r²SCAN can choose the wrong magnetic order, or give one to a crystal that really has none."], "caution": "Some of these results are doubtful; see the notes after them.", "values": {"formation_energy_eV_per_atom": -3.435, "energy_above_hull_meV_per_atom": 9, "cohesive_energy_eV_per_atom": 6.82, "band_gap_eV": 5.02, "gap_is_direct": true, "least_direct_gap_eV": 5.02, "density_g_per_cm3": 5.41, "volume_Å3_per_atom": 13.46, "magnetic_order": "antiferromagnetic", "kind_of_order_is_decided_in_this_method": true, "net_moment_μB_per_formula_unit": 0.0, "dimensions_of_bonding": 3, "is_polar": false, "nearest_neighbours_Å": {"Si–O": 1.62, "Gd–O": 2.29}, "neighbours": {"Gd": "6 O (2 at 2.29, 2 at 2.30 and 2 at 2.35 Å)", "Si": "4 O (1 at 1.62, 2 at 1.63 and 1 at 1.64 Å) [SiO₄ tetrahedron]", "O1": "2 Si at 1.64 Å (180° apart)", "O2": "1 Si at 1.62 Å and 2 Gd at 2.30 Å", "O3": "1 Si at 1.63 Å and 2 Gd at 2.29 and 2.35 Å"}, "shortest_distances_of_other_pairs_Å": {"Si–Si": 3.28, "Gd–Si": 3.53, "Gd–Gd": 3.55}, "lowest_mixture_of_other_formulas": [{"formula": "Gd2SiO5", "space_group": "P2_1/c", "share_of_atoms": 0.727, "formation_energy_eV_per_atom": -3.57, "structure_is_from": "the Materials Project"}, {"formula": "SiO2", "space_group": "P3_221", "share_of_atoms": 0.273, "formation_energy_eV_per_atom": -3.021, "structure_is_from": "the Materials Project"}], "energy_above_that_mixture_meV_per_atom": -15}, "measured": ["Measured on Gd2Si2O7 (Pna21): density 5.46 g/cm³ (X-ray density).", "Measured on Gd2Si2O7 (orthorhombic, type E, Pna21): density 5.47 g/cm³.", "Measured on Gd2Si2O7 (phase not stated): density 5.34 g/cm³.", "Measured on Gd2Si2O7 (P-1): volume 12.29 Å³/atom (diffraction)."], "structure": {"cell": {"a": 6.979, "b": 9.116, "c": 4.748, "beta": 101.49}, "sites": [["Gd", "4g", 0, 0.3054, 0], ["Si", "4i", 0.2164, 0, 0.4146], ["O", "2c", 0, 0, 0.5], ["O", "4i", 0.3763, 0, 0.7136], ["O", "8j", 0.2358, 0.1469, 0.2257]], "relaxed_in": "r²SCAN", "before_relaxation": {"source": "a calculated one from the Alexandria database", "space_group": "C2/m", "cell": {"a": 7.015, "b": 9.201, "c": 4.8, "beta": 101.65}, "sites": [["Gd", "4g", 0, 0.3065, 0], ["Si", "4i", 0.216, 0, 0.4127], ["O", "2c", 0, 0, 0.5], ["O", "4i", 0.377, 0, 0.7125], ["O", "8j", 0.2347, 0.1471, 0.2239]]}}, "notes_on_the_results": {"notes": ["Through its 6 O, Gd shares edges with 3 Gd, and corners with 6 Si. Through its 4 O, Si shares corners with 6 Gd and 1 Si (Si–O–Si 180°).", "The crystal lies 9 meV per atom above another structure of this formula, a measured one (COD 8103805) in space group P-1. That structure has a formation energy of −3.444 eV per atom and 12.3 Å³ per atom, and is listed with 44 atoms in its primitive cell. On its own mesh of k-points, that structure's gap is 4.4 eV in r²SCAN (a full calculation may find another magnetic order, and a gap that differs by about 1 eV).", "The relaxed crystal is itself among the listed phases, one built by analogy.", "The band gap is direct, at Γ."]}, "run_times": {"relaxation_and_ground_state": ["The learned potential PET-OMat, first guess at the structure, which DFT may not use (11 atoms): 7 s on 4 vCPUs (Intel Xeon).", "r²SCAN single point, 13 runs (spin-polarised): from 9 s (11 atoms, 75 k-points, light settings) to 16 s (22 atoms, 40 k-points, light settings) on 4 vCPUs (AMD EPYC), summing to 2.7 min.", "r²SCAN single point, 6 runs (spin-polarised): from 6 s (22 atoms, 40 k-points, light settings) to 12 s (11 atoms, 288 k-points) on 16 vCPUs, summing to 49 s.", "r²SCAN relaxation (11 atoms, 75 k-points, spin-polarised, 5 steps): 9 s on 16 vCPUs (AMD EPYC).", "r²SCAN single point with band energies, 2 runs (11 atoms, 288 k-points, spin-polarised): 14 s (bands at 5 k-points) and 18 s (bands at 114 k-points) on 16 vCPUs (AMD EPYC).", "Together these used 35 vCPU-minutes."]}}